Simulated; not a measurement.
{"formula": "La6SnGe2", "space_group": "Immm", "property": "orbital make-up of the electronic states", "method": {"name": "r²SCAN, with Löwdin's projections of the states", "program": "our DFT code", "known_error": "In our tests on 61 crystals, our DFT code and VASP agreed within 0.05 eV on a centre and 1 point on a share nine times in ten, but another choice of orbitals often changes a share by 10 to 60% of itself, and typically moves a centre by 0.1 eV, or by 0.3 for an early metal's d and 0.7 for a metal's p."}, "notes": ["Our DFT code projects the states on free atoms' orbitals, made orthogonal by Löwdin's method, and our own script averages over energy, so counts and shares are approximate.", "A shell's centre is the mean energy of the middle 80% of its filled states, over all its element's atoms, and its marks are the means around their 10% and 90% points. Its count includes its share of the bonds, so a formally empty shell has one too.", "Energies are from the Fermi level, and states are counted down to −12 eV, or −17 for La 5d, Sn 5s, Sn 5p, Ge 4s and Ge 4p. A shell may have gaps between its marks, so its centre is a mean and needn't be a level. Weight in a distant band can pull a mark far out, and the centre too.", "Densities of states are of both spins, and are converged to about 5%, except beside narrow peaks and in dips. Those at the Fermi level are averaged over about 0.1 eV, so beside a steep edge they take in its tail.", "The rest of the states lies in shells that aren't named, such as most elements' outer s, or in no orbital, as between the atoms. Most metals' empty p shells aren't projected on, so their neighbours' counts and shares take in part of that weight.", "The d shell of La is wide enough to take in part of the neighbours' states, so its weight in the filled states and at the Fermi level can be too high.", "The f shell of La is empty in the free atom, so its count is mixed in from other states, and its weight in the filled states and at the Fermi level depends much on the projection.", "These states are calculated without spin–orbit coupling, which would split Sn 5p."], "caution": "The crystal's structure or ground state is in some doubt; see the notes after the results.", "values": {"filled_shells": {"La 5d": {"electrons_per_atom": 2.2, "centre_eV": -1.34, "lower_mark_eV": -4.4, "upper_mark_eV": -0.2}, "La 4f": {"electrons_per_atom": 0.1, "centre_eV": -1.13, "lower_mark_eV": -3.3, "upper_mark_eV": -0.2}, "Sn 5s": {"electrons_per_atom": 1.4, "centre_eV": -7.02, "lower_mark_eV": -7.4, "upper_mark_eV": -6.3}, "Sn 5p": {"electrons_per_atom": 2.9, "centre_eV": -1.72, "lower_mark_eV": -2.7, "upper_mark_eV": -0.9}, "Ge 4s": {"electrons_per_atom": 1.3, "centre_eV": -8.11, "lower_mark_eV": -9.4, "upper_mark_eV": -6.2}, "Ge 4p": {"electrons_per_atom": 2.8, "centre_eV": -2.07, "lower_mark_eV": -3.8, "upper_mark_eV": -0.9}}, "states_at_the_fermi_level_per_eV_per_atom": 0.73, "mean_states_per_eV_per_atom_in_ranges_from_the_fermi_level": {"−1.5 to 0 eV": 0.9, "−0.3 to 0 eV": 0.89, "0 to 0.3 eV": 0.8, "0 to 1.5 eV": 1.25}, "shares_at_the_fermi_level_percent": {"La 5d": 78, "La 4f": 7, "Ge 4p": 5, "Sn 5p": 2, "the rest": 8}, "states_at_the_fermi_level_per_eV_per_atom_of_its_element": {"La 5d": 0.86, "La 4f": 0.074, "Sn 5s": 0.011, "Sn 5p": 0.13, "Ge 4s": 0.012, "Ge 4p": 0.15}}, "structure": {"cell": {"a": 9.933, "b": 10.426, "c": 11.01}, "sites": [["La", "8l", 0, 0.2032, 0.2418], ["La", "8m", 0.2903, 0, 0.3206], ["La", "8n", 0.2764, 0.1899, 0], ["Sn", "2a", 0, 0, 0], ["Sn", "2c", 0.5, 0.5, 0], ["Ge", "4g", 0, 0.373, 0], ["Ge", "4j", 0.5, 0, 0.1148]], "relaxed_in": "r²SCAN", "starting_structure": "a calculated one from the Alexandria database"}, "ground_state": {"method": "r²SCAN", "program": "our DFT code", "energy_above_hull_meV_per_atom": 68, "magnetic_order": "ferromagnetic", "kind_of_order_is_decided_in_this_method": false}, "notes_on_the_results": {"notes": ["Within 1.5 eV of the Fermi level the density of states, per eV and atom and averaged over about 0.1 eV, is highest (2.27) at the upper end of that range. Within 1.5 eV of the Fermi level it is lowest (0.67) at −0.70 eV.", "The remaining notes are on the crystal's structure and ground state.", "The magnetic order is undecided, since the lowest states are too close to rank with confidence. DFT often gives a metal weak moments that the real one lacks, so this one's may not be real."]}, "run_times": {"this_property": ["Our DFT code, r²SCAN single point with density of states (18 atoms, 5×5×5 k-mesh, 9×9×9 k-mesh for the density of states, spin-polarised): 6.7 min on 16 vCPUs (Intel Xeon)."]}}